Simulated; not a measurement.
{"formula": "Sc4HfIn5", "space_group": "P4/mmm", "property": "electric field gradients and quadrupole couplings", "method": {"name": "r²SCAN", "program": "dft", "known_error": "In our tests on 74 crystals, none a known magnet or with a U, 83 quadrupole couplings lay typically 10% from the measured ones, but small ones can be far off, and in four salts with nearly degenerate d orbitals Fe's Mössbauer splittings were mostly 1.6 to 3 times too large."}, "notes": ["The gradients are for atoms at rest. Vzz is the tensor's principal value of largest size. A coupling is the size of eQVzz/h, for the isotope's tabulated quadrupole moment Q (Stone, IAEA, INDC(NDS)-0833, 2021). A site's number counts its element's sites in the structure's order.", "Spin–orbit coupling is left out, which can move the gradients at and beside Hf and In. In our tests it moved some heavy elements' by next to nothing, and Bi's in Bi₂Se₃ by over half.", "The gradients are those of the magnetic state, whose order, uneven filling of the orbitals or slight distortion can give a site a gradient or an asymmetry that the structure's symmetry forbids. Where it makes a site's atoms differ, the largest is given. An NQR line leaves out the hyperfine field of that order, which would split it.", "The remaining notes are on the crystal's structure and ground state.", "r²SCAN can give a metal moments that are too large, or that the real one lacks, and can choose the wrong order."], "caution": "Some of these results are doubtful; see the notes after them.", "values": {"sites": {"Sc1": {"Vzz_1e21_V_per_m2": 1.18, "asymmetry": 0.0, "isotope": "45Sc", "quadrupole_coupling_size_MHz": 6.27, "highest_NQR_line_MHz": 1.34}, "Sc2": {"Vzz_1e21_V_per_m2": 1.15, "asymmetry": 0.0, "isotope": "45Sc", "quadrupole_coupling_size_MHz": 6.11, "highest_NQR_line_MHz": 1.31}, "Hf": {"Vzz_1e21_V_per_m2": 14.8, "asymmetry": 0.0, "isotope": "177Hf", "quadrupole_coupling_size_MHz": 1208, "highest_NQR_line_MHz": 259}, "In1": {"Vzz_1e21_V_per_m2": -14.2, "asymmetry": 0.0, "Vzz_axis": "along c", "isotope": "115In", "quadrupole_coupling_size_MHz": 265, "highest_NQR_line_MHz": 44.2}, "In2": {"Vzz_1e21_V_per_m2": -13.8, "asymmetry": 0.0, "Vzz_axis": "along c", "isotope": "115In", "quadrupole_coupling_size_MHz": 257, "highest_NQR_line_MHz": 42.8}, "In3": {"Vzz_1e21_V_per_m2": -14.0, "asymmetry": 0.0, "Vzz_axis": "along c", "isotope": "115In", "quadrupole_coupling_size_MHz": 262, "highest_NQR_line_MHz": 43.7}}}, "structure": {"cell": {"a": 3.167, "c": 21.963}, "sites": [["Sc", "2g", 0, 0, 0.1988], ["Sc", "2g", 0, 0, 0.3997], ["Hf", "1a", 0, 0, 0], ["In", "1d", 0.5, 0.5, 0.5], ["In", "2h", 0.5, 0.5, 0.0991], ["In", "2h", 0.5, 0.5, 0.2996]], "relaxed_in": "r²SCAN", "starting_structure": "a calculated one from the Alexandria database"}, "ground_state": {"method": "r²SCAN", "program": "dft", "energy_above_hull_meV_per_atom": 1, "magnetic_order": "antiferromagnetic", "kind_of_order_is_decided_in_this_method": false}, "notes_on_the_results": {"notes": ["By Löwdin's projections, In1's p orbital along the axis of Vzz holds 1.05 electrons, and the two across it 0.76 each on average; In2's p orbital along the axis of Vzz holds 1.00 electrons, and the two across it 0.74 each on average; In3's p orbital along the axis of Vzz holds 1.04 electrons, and the two across it 0.76 each on average. These counts move charge from anions to cations, so they compare only between sites with like neighbours, and to about 0.03 electron. In our tests such counts followed large changes of a gradient, but not always those of about 10%.", "At Sc1, Sc2 and Hf, a coarser mesh of k-points may change the gradient by up to a quarter, or by 0.04 × 10²¹ V/m² where it is small.", "The remaining notes are on the crystal's structure and ground state.", "The magnetic order is undecided, since the lowest states are too close to rank with confidence."]}, "run_times": {"this_property": ["r²SCAN single point with electric field gradients, 2 runs (10 atoms, spin-polarised): 78 s (784 k-points) and 2.1 min (1,944 k-points) on 16 vCPUs (AMD EPYC).", "r²SCAN single point (10 atoms, 484 k-points, spin-polarised): 50 s on 16 vCPUs (AMD EPYC).", "Together these used 69 vCPU-minutes."]}}